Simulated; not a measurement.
{"formula": "K2UO4", "space_group": "I4/mmm", "property": "point defect", "of": {"defect": "O vacancy", "site": ["O", "4e", 0, 0, 0.146]}, "method": {"name": "DD-RSH-CAM supercell at one k-point, with the atoms held where r²SCAN left them after a search in PBEsol, and corrected for its size", "program": "VASP 6.6.1, with our DFT code for the band gap and the permittivities, and pydefect 0.10.1 for the correction", "known_error": "Seven anion vacancies' levels were 0.2 eV from measured ones on average."}, "notes": ["Each charge's spin was chosen at a k-point that splits degenerate levels, and in PBEsol unless another came close there, so a higher one may be the true one.", "The remaining notes are on the crystal's structure and ground state.", "Where empty 5f levels set the gap, that in r²SCAN can be far narrower than a hybrid functional's, and we haven't tested it against measurement.", "With spin–orbit coupling a gap in r²SCAN is usually too narrow, so it needn't be nearer the real one than the gap without."], "caution": "Some of these results are doubtful; see the notes after them.", "structure": {"cell": {"a": 4.34, "c": 13.2}, "sites": [["K", "4e", 0, 0, 0.3491], ["U", "2a", 0, 0, 0], ["O", "4c", 0, 0.5, 0], ["O", "4e", 0, 0, 0.146]], "relaxed_in": "r²SCAN", "starting_structure": "a measured one from the Crystallography Open Database"}, "values": {"host_band_gap_eV": 6.22, "stable_charges": [2, 1, 0], "further_charges_may_be_stable": true, "transition_levels": [{"charges": "+2/+1", "above_valence_band_eV": 2.24, "below_conduction_band_eV": 3.97}, {"charges": "+1/0", "above_valence_band_eV": 3.81, "below_conduction_band_eV": 2.41}]}, "ground_state": {"method": "r²SCAN", "program": "our DFT code", "energy_above_hull_meV_per_atom": 0, "magnetic_order": "none"}, "notes_on_the_results": {"notes": ["Charges from +2 to 0 were calculated, in a supercell of 49 atoms whose images lie 9.5 Å apart. There, at one mean-value k-point, away from Γ, VASP relaxed six defect structures with PBEsol, and then, with r²SCAN, the best at each charge that the defect held. A relaxation stops, often at its first step in the second functional, once it is predicted to gain under 4 meV more in the first or 8 meV in the second, and that gain is counted. One that runs out of steps may have up to 50 meV left. The size correction (after Kumagai and Oba) uses a static permittivity of 6.1 to 14.8 by axis. Of two sites it is on the one that is lowest at a charge of +2, by 0.62 eV in PBEsol. Its other charges were started only there, and on another site its levels may differ.", "VASP then ran DD-RSH-CAM on three of the defect's structures and on the perfect cell, with the atoms held. Those are the states that were stable in r²SCAN or might become so, and the hybrid hasn't tested any other charge. The valence-band top is the perfect cell's highest level, moved by r²SCAN's step from its k-point to the true top, and the gap of 6.2 eV is DD-RSH-CAM's by our DFT code. These values leave out spin–orbit coupling, which narrows the ground state's gap by 0.57 eV. DD-RSH-CAM's share of exact exchange falls from 100% at short range to 28% at long range, which is the inverse of the crystal's electronic permittivity, and is half way between at 0.4 Å. Where a band edge is made of f levels, DD-RSH-CAM's gap can be far too wide. In our tests of CeO₂ and ThO₂, whose f shells are empty, it is 5.0 and 7.3 eV, where HSE06 gives 3.6 and 6.1.", "As the Fermi level rises through the gap, the defect's charge goes from +2 to +1, then 0. (+2/+1) lies 2.24 eV above the valence-band top and 3.97 eV below the conduction-band bottom. (+1/0) lies 3.81 eV above the valence-band top and 2.41 eV below the conduction-band bottom. No negative state was found to be stable in the gap.", "Counting from the valence-band top, the study from r²SCAN's energies, in HSE06's gap of 3.9 eV, has (+2/+1) at 1.90 eV; (+1/0) at 2.82 eV. That puts (+2/+1) 2.02 eV and (+1/0) 1.10 eV below HSE06's conduction-band bottom.", "At a charge of +2, its nearest U (at first 1.93 Å away) moves about 0.05 Å outwards. At a charge of +1, with one unpaired electron and 89% of the atoms' spin on one U, its nearest U (at first 1.93 Å away) moves about 0.05 Å outwards. At a charge of 0, with two unpaired electrons and 88% of the atoms' spin on two U, its nearest U (at first 1.93 Å away) moves about 0.05 Å outwards.", "At a charge of 0, DD-RSH-CAM leaves a force of 3.6 eV/Å, net of any in the perfect cell, on an atom, so that state might gain up to some tenths of an eV by relaxing.", "Much of the conduction-band bottom lies on U, whose 5f levels r²SCAN misplaces, so the defect's levels are less sure than usual. No run was made at a negative charge, since the search stops where PBEsol shows no level of the defect's own for more electrons, so such a state isn't ruled out."]}, "run_times": {"this_property": ["Our DFT code, r²SCAN DFPT permittivity and Born charges with their ground state (7 atoms, 147 k-points, 256-point k-mesh for the field's response in a reduced basis, 576-point k-mesh for the sum of the electric susceptibility): 3.3 min on 4 vCPUs (AMD EPYC).", "Our DFT code, RPA@r²SCAN dielectric matrix at one q-point with its ground state (7 atoms, 9 k-points, 1,116 empty bands, 150 eV screening cutoff): 9 s on 16 vCPUs (AMD EPYC).", "Our DFT code, DD-RSH-CAM single point (7 atoms, 72 k-points): 16 s on 16 vCPUs (AMD EPYC).", "Our DFT code, r²SCAN single point (7 atoms, 72 k-points): 5 s on 4 vCPUs (AMD EPYC).", "Our DFT code, HSE06 single point (7 atoms, 72 k-points): 16 s on 16 vCPUs (AMD EPYC).", "Our DFT code, r²SCAN single point with band energies (7 atoms, 147 k-points, bands at 4 k-points): 8 s on 4 vCPUs (AMD EPYC).", "Our DFT code, r²SCAN DFPT Γ-point phonons, permittivity and Born charges with their ground state (7 atoms, 147 k-points, 256-point k-mesh for the field's response in a reduced basis, 576-point k-mesh for the sum of the electric susceptibility): 1.9 min on 16 vCPUs (AMD EPYC).", "pydefect, finite-size charge corrections, 8 runs: 2 to 4 s each on 4 vCPUs, summing to 25 s.", "Its runs, timed or not, include those on the perfect crystal, and the semilocal search for the defect's structures."]}}